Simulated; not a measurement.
{"formula": "Sr2MnSnSe5", "space_group": "Cmc2_1", "property": "band gap", "method": {"name": "HSE06, without phonons or spin–orbit coupling, but for the values that name the coupling", "program": "dft", "known_error": "In our tests on eight chalcogenides of divalent manganese, HSE06 missed the measured gap by 0.3 eV on average, and was about 1 eV too narrow in the one oxide."}, "notes": ["Whether the gap is direct is judged in the zone of the magnetic cell, which is twice as large as the crystal's primitive cell and folds its bands.", "HSE06 can hold up moments and open a false gap in a compound that is really a metal, as many with one d electron or a mixed valence are.", "That is with the moments along c, and is only an estimate, since a magnet's band edges may be other states in the two methods.", "The remaining notes are on the crystal's structure and ground state.", "r²SCAN+rVV10 can choose the wrong magnetic order, or give one to a crystal that really has none."], "caution": "The crystal's structure or ground state is in some doubt; see the notes after the results.", "values": {"band_gap_eV": 0.71, "gap_type": "direct", "least_direct_gap_eV": 0.71, "band_gap_with_spin_orbit_eV": 0.67}, "structure": {"cell": {"a": 4.113, "b": 17.933, "c": 12.961}, "sites": [["Sr", "4a", 0, 0.096, 0], ["Sr", "4a", 0, 0.1267, 0.3644], ["Mn", "4a", 0, 0.4375, 0.2294], ["Sn", "4a", 0, 0.2203, 0.6429], ["Se", "4a", 0, 0.0686, 0.619], ["Se", "4a", 0, 0.2701, 0.9977], ["Se", "4a", 0, 0.2987, 0.2863], ["Se", "4a", 0, 0.3658, 0.6744], ["Se", "4a", 0, 0.4977, 0.8952]], "relaxed_in": "r²SCAN+rVV10", "starting_structure": "a calculated one from the Alexandria database"}, "ground_state": {"method": "r²SCAN+rVV10", "program": "dft", "energy_above_hull_meV_per_atom": 43, "band_gap_eV": 0.29, "band_gap_with_spin_orbit_eV": 0.25, "magnetic_order": "antiferromagnetic"}, "notes_on_the_results": {"notes": ["The gap with spin–orbit coupling is HSE06's, less the 0.04 eV that the coupling takes from the gap in r²SCAN+rVV10 on this structure.", "The coupling changes the ground state's gap by at most a third, and on average narrows its direct gaps by under a third of the least one, so the bands are taken not to be inverted by it.", "The remaining notes are on the crystal's structure and ground state.", "The crystal's relaxation moved far from the starting structure.", "The ground state's band edges weren't searched for again with spin–orbit coupling, so its gap with that may be too wide.", "Calculated moments can open a gap as narrow as this crystal's in one that is really a metal, as r²SCAN's do in TaSe₂, though a real gap may also be wider."]}, "run_times": {"this_property": ["HSE06 single point with band energies, 3 runs (36 atoms, 6 k-points, spin-polarised): from 2.4 min (bands at 8 k-points) to 2.5 min (bands at 5 k-points) on 32 vCPUs (AMD EPYC), summing to 7.3 min.", "PBEsol+U single point, 2 runs (36 atoms, 4 k-points, spin-polarised): 21 s each on 4 vCPUs (AMD EPYC).", "PBEsol+U search for the lowest filling of the orbitals (36 atoms, 4 k-points, spin-polarised, light settings): 1.7 min on 4 vCPUs (AMD EPYC).", "Together these used 4.0 vCPU-hours."]}}